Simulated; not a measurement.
{"formula": "UB2", "space_group": "P6/mmm", "property": "relaxed structure and ground state", "method": {"name": "BLYP", "program": "dft", "in_general": "The crystal is relaxed with density functional theory in a plane-wave PAW code, using BLYP, a GGA functional, with spin. DFT starts from a learned potential's guess (PET-MAD or PET-OMat) where that lies near the starting structure, and from the starting structure too where the guess goes far. A few collinear magnetic orders are tried wherever a moment survives, and the relaxation keeps the starting symmetry unless such an order lowers it. All this is at 0 K, for perfectly ordered crystals, without zero-point energy, spin–orbit coupling, a Hubbard U or long-range dispersion forces.", "caveats": ["Spin–orbit coupling, which is left out, splits the 5f bands of uranium, and DFT can miss strong correlation in them, so the real states at the Fermi level may be quite different."]}, "notes": ["Uranium has no stable isotope, so this crystal is radioactive."], "structure": {"cell": {"a": 3.124, "c": 4.123}, "sites": [["U", "1a", 0, 0, 0], ["B", "2d", "1/3", "2/3", 0.5]], "relaxed_in": "BLYP", "starting_structure": "a measured one from the Crystallography Open Database", "before_relaxation": {"space_group": "P6/mmm", "cell": {"a": 3.13, "c": 3.989}, "sites": [["U", "1a", 0, 0, 0], ["B", "2d", "1/3", "2/3", 0.5]]}}, "values": {"volume_Å3_per_atom": 11.62, "density_g_per_cm3": 12.37, "formation_energy_eV_per_atom": -0.511, "band_gap_eV": 0.0, "magnetic_order": "none"}, "measured": ["Measured at an unlisted temperature: a = 3.130 Å and c = 3.989 Å (Toth et al., Monatshefte für Chemie - Chemical Monthly, 1961; COD 1510847). The relaxed volume is 3.0% larger."], "notes_on_the_results": {"notes": ["Relaxed UB₂: space group P6/mmm, 3 atoms in the primitive cell, 11.62 Å³ per atom, 12.37 g/cm³", "Neighbours: U has 12 B at 2.74 Å and 6 U at 3.12 Å. B has 3 B at 1.80 Å and 6 U at 2.74 Å.", "Formation energy: −0.511 eV per atom, from α-U (space group Cmcm) and α-rhombohedral B (space group R-3m).", "Magnetism: no moments. No lower state came from starting with parallel or opposed spins.", "Band gap (BLYP): none, so it is a metal. The density of states at the Fermi level, averaged over about 0.1 eV, is 1.01 per eV per atom. Spin–orbit coupling, which is left out, splits the 5f bands of uranium, and DFT can miss strong correlation in them, so the real states at the Fermi level may be quite different."]}, "run_times": {"this_calculation": ["BLYP single point, 11 runs: from 1 s (3 atoms, 12×12×12 k-mesh, light settings) to 10 s (6 atoms, 864 k-points, spin-polarised, light settings) on 4 vCPUs (AMD EPYC), summing to 46 s.", "BLYP relaxation, 2 runs (3 atoms): 7 s (1,296 k-points, 6 steps) and 18 s (7,056 k-points, 5 steps) on 4 vCPUs (AMD EPYC).", "BLYP single point with band energies (3 atoms, 1,690 k-points, bands at 444 k-points): 3 s on 4 vCPUs (AMD EPYC).", "Together these used 4.9 vCPU-minutes."]}}